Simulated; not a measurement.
{"formula": "Li6GeI8", "space_group": "Fm-3m", "property": "Bader charges", "method": {"name": "r²SCAN+rVV10, with Bader's analysis of the density", "program": "our DFT code", "known_error": "In our tests on over 100 crystals, our DFT code's and VASP's mean charges of an element differed by 0.01 e in the median, and by about 0.3 e at most, in perchlorates, where our DFT code's match a calculation with all the electrons."}, "notes": ["Sites are numbered by element in the order of the structure's list, and are given only where an element's atoms differ by 0.05 e or more.", "A Bader charge is not an oxidation state: in a salt it's usually smaller, and in an alloy it also counts how the atoms share the space.", "Our own script averages the atoms' charges, and gives any maximum of the density on a bond between two like atoms of a non-metal or metalloid to those atoms.", "The values leave out spin–orbit coupling.", "The remaining notes are on the crystal's structure and ground state.", "The gap of a halide in r²SCAN+rVV10 is typically 25 to 35% too narrow, by our tests."], "structure": {"cell": {"a": 11.95}, "sites": [["Li", "24d", 0, 0.25, 0.25], ["Ge", "4a", 0, 0, 0], ["I", "8c", 0.25, 0.25, 0.25], ["I", "24e", 0.2504, 0, 0]], "relaxed_in": "r²SCAN+rVV10", "starting_structure": "a calculated one from the Alexandria database"}, "values": {"mean_charges_e": {"Li": 0.91, "Ge": 0.75, "I": -0.78}, "charges_of_unlike_sites_e": {"I1": -0.91, "I2": -0.73}, "mean_basin_volumes_Å3": {"Li": 4.2, "Ge": 18.9, "I": 47.8}}, "ground_state": {"method": "r²SCAN+rVV10", "program": "our DFT code", "energy_above_hull_meV_per_atom": 1, "magnetic_order": "none"}, "run_times": {"this_property": ["Our DFT code, r²SCAN+rVV10 single point with Bader charges (15 atoms, 5×5×5 k-mesh): 40 s on 4 vCPUs (Intel Xeon)."]}}